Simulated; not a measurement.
{"formula": "Cs2Rb4Be2O5", "space_group": "C2/m", "property": "spin–orbit splittings at the band edges", "method": {"name": "r²SCAN with spin–orbit coupling", "program": "dft", "known_error": "In our tests on 11 semiconductors with no atom heavier than tellurium, r²SCAN's split-off energies were typically 5% under the measured ones (in Carrier and Wei, arXiv:cond-mat/0403409), while its gaps are usually too narrow, and its spin splittings have had only one test against measurement (Sakano et al., arXiv:1205.3005)."}, "notes": ["The bands, and so the gap, were made self-consistent with spin–orbit coupling, with no atom moved.", "The crystal has an inversion, which with time reversal keeps every level twofold, so no band's spins are split.", "The remaining notes are on the crystal's structure and ground state.", "The gap in r²SCAN is typically 20 to 30% too narrow, by our tests."], "values": {"r²SCAN_gap_without_the_coupling_eV": 2.97, "r²SCAN_gap_with_the_coupling_eV": 2.97, "valence_top_at": "Γ", "conduction_bottom_at": "Γ", "valence_spin_splitting_meV": 0, "valence_spin_splitting_coefficient_α_eV_Å": 0, "conduction_spin_splitting_meV": 0, "conduction_spin_splitting_coefficient_α_eV_Å": 0}, "structure": {"cell": {"a": 6.86, "b": 11.573, "c": 6.694, "beta": 97.2}, "sites": [["Cs", "4i", 0.3456, 0, 0.6982], ["Rb", "4g", 0, 0.2363, 0], ["Rb", "4h", 0, 0.2235, 0.5], ["Be", "4i", 0.1787, 0, 0.1782], ["O", "2a", 0, 0, 0], ["O", "8j", 0.2312, 0.3824, 0.7352]], "relaxed_in": "r²SCAN", "starting_structure": "a guess, made by putting other elements into another crystal's structure, and relaxing or resizing it with learned potentials"}, "ground_state": {"method": "r²SCAN", "program": "dft", "energy_above_hull_meV_per_atom": 4, "magnetic_order": "none"}, "notes_on_the_results": {"notes": ["Without the coupling, neither edge is a threefold level that lies clear of the other bands, so no split-off energy is given."]}, "run_times": {"this_property": ["r²SCAN+SOC single point with band energies (13 atoms, 36 k-points, with a search for the band edges over many further k-points): 13 s on 16 vCPUs (Intel Xeon)."]}}